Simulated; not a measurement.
{"formula": "K2AuBi", "space_group": "Cmcm", "property": "electric field gradients and quadrupole couplings", "method": {"name": "r²SCAN+rVV10", "program": "dft", "known_error": "These runs use's own PAW data, which differ from the ground state's."}, "notes": ["Spin–orbit coupling is left out, which can move the gradients at and beside Au and Bi. In our tests it moved some heavy elements' by next to nothing, and Bi's in Bi₂Se₃ by over half.", "The remaining notes are on the crystal's structure and ground state.", "With spin–orbit coupling a gap in r²SCAN+rVV10 is usually too narrow, so it needn't be nearer the real one than the gap without."], "caution": "The crystal's structure or ground state is in some doubt; see the notes after the results.", "structure": {"cell": {"a": 10.576, "b": 7.872, "c": 6.583}, "sites": [["K", "8g", 0.1702, 0.3214, 0.25], ["Au", "4a", 0, 0, 0], ["Bi", "4c", 0, 0.721, 0.25]], "relaxed_in": "r²SCAN+rVV10", "starting_structure": "a calculated one from the Materials Project"}, "values": {"sites": {"K": {"Vzz_1e21_V_per_m2": -0.56, "asymmetry": 0.24, "isotope": "39K", "quadrupole_coupling_size_MHz": 0.816, "highest_NQR_line_MHz": 0.412}, "Au": {"Vzz_1e21_V_per_m2": -42.5, "asymmetry": 0.04, "isotope": "197Au", "quadrupole_coupling_size_MHz": 563, "highest_NQR_line_MHz": 281}, "Bi": {"Vzz_1e21_V_per_m2": -36.9, "asymmetry": 0.29, "Vzz_axis": "along a", "isotope": "209Bi", "quadrupole_coupling_size_MHz": 377, "highest_NQR_line_MHz": 62.4}}}, "ground_state": {"method": "r²SCAN+rVV10", "program": "dft", "energy_above_hull_meV_per_atom": 0, "magnetic_order": "none"}, "notes_on_the_results": {"notes": ["The gradients are for atoms at rest. Vzz is the tensor's principal value of largest size. A coupling is the size of eQVzz/h, for the isotope's tabulated quadrupole moment Q (Stone, IAEA, INDC(NDS)-0833, 2021, and for Bi arXiv:2503.19488).", "By Löwdin's projections in the DFT code, Bi's p orbital along the axis of Vzz holds 1.62 electrons, and the two across it 1.36 each on average. These counts move charge from anions to cations, so they compare only between sites with like neighbours, and to about 0.03 electron. In our tests such counts followed large changes of a gradient, but not always those of about 10%.", "The gradient at Au is less sure than the known error says. Those of linear gold(I) were 11 to 38% too small, and those of square-planar gold(III) up to 1.9 mm/s off, most of all where the measured one is near zero.", "The remaining notes are on the crystal's structure and ground state.", "Spin–orbit coupling narrows the gap in r²SCAN+rVV10 little, if at all. In our tests on such compounds of Pb, Bi or Po, that gap was typically 20 to 30% narrower than HSE06's, which may itself be too wide."]}, "run_times": {"this_property": ["r²SCAN+rVV10 single point with electric field gradients (8 atoms, 144 k-points): 20 s on 4 vCPUs (Intel Xeon).", "r²SCAN+rVV10 single point (8 atoms, 144 k-points): 15 s on 4 vCPUs (AMD EPYC).", "Together these used 2.3 vCPU-minutes."]}}